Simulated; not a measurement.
{"formula": "PbMoO4", "space_group": "I4_1/a", "property": "an insulator's quasiparticle gap, as photoemission measures it", "method": {"name": "a repeat of G₀W₀, starting from the crystal as relaxed in r²SCAN", "program": "VASP 6.6.1", "settings": {"start": "r²SCAN"}, "as_run": ["G₀W₀ was repeated only on a coarser k-mesh and with the smaller bases, with no estimate of the repeat's own error. The corrections for finer meshes and for the largest basis are our DFT code's in both results, and are unchecked."], "by_quantity": ["band gap, least direct gap: G₀W₀ from r²SCAN"], "the_first_calculation_in_general": "One step of many-body perturbation theory corrects a starting functional's band edges for screened exchange and correlation. Excitons, phonons and spin–orbit coupling, which usually lower absorption edges, are left out. Started from r²SCAN it averaged 0.1 eV above 24 simple solids' measured gaps, and started from HSE06 0.3, scattering by 0.2. From r²SCAN, shallow filled d levels left gaps too narrow, by 1.4 eV in CuCl and 0.5 in ZnO, probably partly because our basis is incomplete. Our DFT code calculates the quasiparticle levels. Our own scripts extrapolate them in plane waves and k-points, interpolate the corrections onto the crystal's denser bands, and for heavy atoms may estimate spin–orbit coupling from its effect in r²SCAN."}, "caution": "Some of these results are doubtful; see the notes after them.", "structure": {"origin_choice": 2, "cell": {"a": 5.455, "c": 12.067}, "sites": [["Pb", "4a", 0, 0.25, 0.125], ["Mo", "4b", 0, 0.25, 0.625], ["O", "16f", 0.1385, 0.0165, 0.7063]], "relaxed_in": "r²SCAN", "starting_structure": "a measured one from the Crystallography Open Database"}, "values": {"band_gap_by_G₀W₀_from_r²SCAN_in_eV": 4.37, "least_direct_gap_by_G₀W₀_from_r²SCAN_in_eV": 4.48, "excess_of_the_least_direct_gap_over_the_band_gap_by_G₀W₀_from_r²SCAN_in_eV": 0.11}, "notes_on_the_results": {"notes": ["VASP repeated G₀W₀ from r²SCAN on the ground state's structure, with its own PAW files, on 4 k-points. A band edge lies off that mesh, so the two codes are taken to differ there as they do on it. VASP also repeated the runs that extrapolate the basis, up to a cutoff of 165 eV in the screening, on a coarse mesh. The corrections for finer meshes and higher cutoffs are our DFT code's.", "Band gap by G₀W₀: 4.37 eV with VASP's runs in place of those of our DFT code, against 4.40 from our DFT code alone. The least direct gap is 4.48 eV, against 4.51.", "G₀W₀ was repeated only on a coarser k-mesh and with the smaller bases, with no estimate of the repeat's own error. The corrections for finer meshes and for the largest basis are our DFT code's in both results, and are unchecked."]}, "run_times": {"this_calculation": ["VASP, G₀W₀@r²SCAN quasiparticle energies with their ground state, 3 runs (12 atoms, 4 k-points): from 4.0 min (464 bands, 100 eV screening cutoff) to 11 min (928 bands, 165 eV screening cutoff) on 16 vCPUs, summing to 21 min."]}}